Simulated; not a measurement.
{"formula": "Cs2Tl2CdF6", "space_group": "C2/m", "property": "band gap", "method": {"name": "HSE06, without phonons or spin–orbit coupling, but for the values that name the coupling", "program": "dft"}, "notes": ["HSE06's band edges were sought on its k-mesh, at points where the ground state's bands lie at or near their edges, and where its own levels pointed to a narrower gap. So a place that symmetry doesn't fix is usually taken from those bands, and is only rough.", "The change that spin–orbit coupling makes to the gap is from HSE06 made self-consistent with it.", "In our tests on five halides of Tl or Pb, HSE06's gap with the coupling was 0.4 to 1.0 eV narrower than the measured one.", "Coordinates of k are in the reciprocal axes of the conventional cell."], "values": {"band_gap_eV": 4.93, "gap_type": "indirect", "valence_top_at": "zone-boundary point k = (0, 0, 0.5)", "conduction_bottom_at": "near k = (0.67, 0, −0.05)", "least_direct_gap_eV": 5.03, "least_direct_gap_at": "zone-boundary point k = (0, 0, 0.5)", "band_gap_with_spin_orbit_eV": 4.78, "least_direct_gap_with_spin_orbit_eV": 4.91}, "structure": {"cell": {"a": 7.208, "b": 12.156, "c": 6.392, "beta": 105.51}, "sites": [["Cs", "4g", 0, 0.3426, 0], ["Tl", "4h", 0, 0.1564, 0.5], ["Cd", "2a", 0, 0, 0], ["F", "4i", 0.1689, 0, 0.7373], ["F", "8j", 0.1773, 0.1335, 0.1908]], "relaxed_in": "r²SCAN", "starting_structure": "a calculated one from the Alexandria database"}, "ground_state": {"method": "r²SCAN", "program": "dft", "energy_above_hull_meV_per_atom": 79, "band_gap_eV": 4.25, "band_gap_with_spin_orbit_eV": 4.09, "magnetic_order": "none"}, "notes_on_the_results": {"on_the_method": {"known_error": "In our tests on ten ionic halides to which it gave 4 to 6 eV, HSE06 was 1.1 to 2.6 eV narrower than the measured band gap."}}, "run_times": {"this_property": ["HSE06 single point with band energies, 2 runs (11 atoms): 10 s (18 k-points, bands at 1 k-point) and 17 s (3×3×3 k-mesh, bands at 7 k-points) on 16 vCPUs (Intel Xeon).", "HSE06+SOC single point with band energies (11 atoms, 18 k-points, bands at 1 k-point): 60 s on 16 vCPUs (Intel Xeon).", "Together these used 23 vCPU-minutes."]}}